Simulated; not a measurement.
{"formula": "Zr5Fe4Au", "space_group": "P4/mmm", "property": "altermagnetism and spin splitting", "method": {"name": "r²SCAN", "program": "dft", "known_error": "Its classing of a given order agreed with a second analysis for all 137 antiferromagnets in our tests, so it is as sure as the calculated order and structure."}, "notes": ["In the calculated order, spins are parallel out to 6.48 Å, and opposed in all of the Fe2–Fe2 pairs at 6.86 Å and in none of the Fe1–Fe2 pairs at 7.21 Å. An element's sites are numbered as they come in the structure. The real crystal's pattern can be another.", "The values leave out spin–orbit coupling.", "The remaining notes are on the crystal's structure and ground state.", "r²SCAN puts the magnetic metals Cr, Fe and Co too low in energy beside many of their compounds, so one that has been made can seem unstable, most of all where that element is among its competing phases.", "r²SCAN can give a metal moments that are too large, or that the real one lacks, and can choose the wrong order."], "values": {"is_altermagnet": false, "largest_spin_moment_within_a_sphere_μB": 2.02}, "structure": {"cell": {"a": 3.238, "c": 16.561}, "sites": [["Zr", "1a", 0, 0, 0], ["Zr", "2g", 0, 0, 0.1935], ["Zr", "2g", 0, 0, 0.3847], ["Fe", "2h", 0.5, 0.5, 0.0963], ["Fe", "2h", 0.5, 0.5, 0.2929], ["Au", "1d", 0.5, 0.5, 0.5]], "relaxed_in": "r²SCAN", "starting_structure": "a guess, made by putting other elements into a known structure and scaling its cell"}, "ground_state": {"method": "r²SCAN", "program": "dft", "energy_above_hull_meV_per_atom": 125, "magnetic_order": "antiferromagnetic"}, "notes_on_the_results": {"notes": ["It isn't an altermagnet, since a translation takes one spin's atoms to the other's, which makes the two spins' bands the same at every k-point. None of the orders that were searched is one."]}}